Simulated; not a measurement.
{"formula": "Ba3P3N7", "space_group": "P2/c", "property": "electronic permittivity and Born charges", "method": {"name": "HSE06 perturbation theory, with the ions held, on the structure from r²SCAN", "program": "dft", "known_error": "In our tests of HSE06 on 19 crystals without moments, the electronic permittivity was typically 2% from the measured one, and at worst 35% too low."}, "notes": ["The indices and the reflectance, at normal incidence, hold well below the gap and above the vibrations, and the polarisability is by Clausius and Mossotti's relation. A single permittivity is a mean over directions, and the single index and the reflectance follow from the mean electronic permittivity. The principal indices are listed lowest first, and the birefringence is their spread.", "Tensors have x along a and y in the plane of a and b, and a Born tensor is that of the atom at its site's listed position, with a row for each direction of the field. An element's sites are numbered in the structure's order.", "The structure's stability wasn't tested in HSE06.", "The remaining notes are on the crystal's structure and ground state.", "The gap in r²SCAN is typically 20 to 30% too narrow, by our tests."], "caution": "Some of these results are doubtful; see the notes after them.", "values": {"electronic_permittivity": 4.39, "refractive_index": 2.09, "principal_refractive_indices": [2.063, 2.09, 2.131], "birefringence": 0.068, "reflectance_below_the_gap": 0.125, "electronic_polarisability_Å3_per_formula_unit": 24.8, "electronic_permittivity_tensor": [[4.54, 0, -0.01], [0, 4.26, 0], [-0.01, 0, 4.37]], "born_charges_e": [{"site": "Ba1", "mean": 2.67, "tensor": [[3.18, 0, 0.05], [0, 2.22, 0], [0.15, 0, 2.62]]}, {"site": "Ba2", "mean": 2.77, "tensor": [[2.98, -0.04, 0.02], [-0.11, 2.85, 0.21], [-0.03, 0.22, 2.48]]}, {"site": "P1", "mean": 3.68, "tensor": [[3.39, 0, -0.16], [0, 3.64, 0], [-0.59, 0, 4.01]]}, {"site": "P2", "mean": 3.5, "tensor": [[3.76, -0.3, -0.05], [-0.49, 3.0, 0.14], [0.08, -0.26, 3.73]]}, {"site": "N1", "mean": -2.68, "tensor": [[-2.82, 0, -0.7], [0, -1.91, 0], [-0.98, 0, -3.33]]}, {"site": "N2", "mean": -2.76, "tensor": [[-3.55, 0.48, -0.06], [0.42, -2.48, -0.09], [-0.02, -0.05, -2.26]]}, {"site": "N3", "mean": -2.57, "tensor": [[-2.32, -0.38, -0.39], [-0.46, -3.11, -0.57], [-0.43, -0.72, -2.27]]}, {"site": "N4", "mean": -2.77, "tensor": [[-2.74, 0.24, 0.89], [0.37, -2.24, -0.32], [1.11, -0.21, -3.33]]}]}, "structure": {"cell": {"a": 7.162, "b": 7.83, "c": 7.214, "beta": 104.29}, "sites": [["Ba", "2e", 0, 0.0386, 0.25], ["Ba", "4g", 0.2387, 0.394, 0.9589], ["P", "2f", 0.5, 0.1202, 0.25], ["P", "4g", 0.3332, 0.2017, 0.577], ["N", "2f", 0.5, 0.7082, 0.25], ["N", "4g", 0.1244, 0.2772, 0.5696], ["N", "4g", 0.3342, 0.0075, 0.1059], ["N", "4g", 0.3899, 0.2509, 0.3693]], "relaxed_in": "r²SCAN", "starting_structure": "a guess, made by putting other elements into another crystal's structure, and relaxing or resizing it with learned potentials"}, "ground_state": {"method": "r²SCAN", "program": "dft", "energy_above_hull_meV_per_atom": 0, "magnetic_order": "none"}, "notes_on_the_results": {"notes": ["Those differ slightly, which adds to the error of any difference between the runs, and can by itself fail a check.", "The field's k-mesh was a little too coarse. So HSE06's response is corrected by two thirds of the change that r²SCAN shows from that mesh to a converged one, since HSE06's electronic permittivity changed by about that share in our tests. Uncorrected, the mean electronic permittivity is 4.30."]}, "run_times": {"this_property": ["HSE06 single point (26 atoms, 8 k-points): 9 s on 16 vCPUs (AMD EPYC).", "HSE06 DFPT permittivity and Born charges with their ground state (26 atoms, 8 k-points): 11 min on 16 vCPUs (Intel Xeon).", "r²SCAN DFPT permittivity and Born charges with their ground state (26 atoms, 8 k-points): 64 s on 16 vCPUs (Intel Xeon).", "r²SCAN DFPT permittivity and Born charges with their ground state (26 atoms, 30 k-points, further k-points of its own for the field's response): 15 s on 16 vCPUs (AMD EPYC).", "Together these used 3.3 vCPU-hours."]}}